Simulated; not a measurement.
{"step": "PF3* → PF2* + F*", "face": "NiSi(111)", "about": "Part of a network of reactions for the thermal atomic layer deposition of NiSi on itself. The slab was cut from the crystal at rev-vdW-DF2's lattice (a = 5.156, b = 3.364, c = 5.600 Å), and is 8.2 Å thick, with its lowest 57% of atoms held and Ni and Si outermost. In rev-vdW-DF2 it had the lowest surface energy, by only 1 to 3%, of 39 endings of 9 low-index faces that aren't polar, each in its smallest cell, at chemical potentials midway between those of the film's equilibria with its two neighbouring solids. In rev-vdW-DF2's tests of this slab with Cl, CO and an adatom, a finer k-mesh than the energies' moved an energy of adsorption by up to 0.01 eV (0.8%), a wider cell (where the site was the same) by 0.009 eV (0.7%), and more held layers by 0.03 eV (2.3%), where the percentages are of those energies' mean size.", "method": "Plane-wave PAW DFT in our DFT code. rev-vdW-DF2 made the structures and vibrations, from starts that learned potentials proposed, and r²SCAN+rVV10, optB88-vdW and RPBE are single points on those structures. optB88-vdW is close kin to rev-vdW-DF2, so their agreement shows little, and RPBE has no dispersion, so it binds large fragments too weakly. A star marks what is adsorbed. Each fragment is alone in its cell on a clean face, where a film that grows is crowded and rough. Energies are electronic, with no zero-point energy unless they say so. The slab is Ni42Si48, with its lowest 51 atoms held, in a cell of 1.16 nm² by 25 Å, with a dipole correction. Its k-mesh is 2×2 shifted for structures and 3×3 shifted for energies, which are extrapolated from a Gaussian smearing of 0.2 eV. Each energy had a search for lower electronic states. rev-vdW-DF2's also tested for a magnet, and the other methods have spin only where it found one. Wavenumbers are with the slab held still, so by the reduced mass the stretch of a bond to one of its atoms is too low, by up to about half where that atom is much the lighter. Reactants and products are each at their lowest found, and apart, from runs that aren't among those timed here. Free molecules and solids were relaxed in rev-vdW-DF2 too, in cells and meshes of their own, and each method has one cutoff for them and the slab. Atoms count as bonded within 1.22 times the sum of their covalent radii plus 0.1 Å, and hollows of different stacking aren't told apart.", "search": "The learned potential PET-MAD began 18 scans and 40 guesses with the bonds half made, and refined the lowest, which it also tried at 24 other places. Another learned potential climbed from 32 copies of the lowest tops. DFT tried 2 of the lowest paths, and a lower one may exist. Moves between sites and conformers are taken to be faster than the step. One calculator jumped between all these structures, which is the likely cause of any warning on its trajectory's energy.", "known_errors": ["Against 15 barriers of small molecules on Ru, Rh, Ir and NiAl, derived from measurements (three are those of functionals that match molecular beams, one of them RPBE), the mean absolute error was 0.41 eV (46% of the mean size) in rev-vdW-DF2, 0.50 (55%) in r²SCAN+rVV10, 0.35 (39%) in optB88-vdW and 0.16 (18%) in RPBE. On average rev-vdW-DF2 put the 7 from the gas 0.56 eV (77%) too low, the 5 splittings on the surface 0.29 eV (31%) too low and the 3 recombinations 0.28 eV (22%) too high. In rev-vdW-DF2, 29 differences between them of over 0.2 eV (0.87 on average) were 58% off, and 86% had the right sign. So rev-vdW-DF2 missed our pass mark (0.2 eV and 25%, with differences under 50% off and 85% right in sign). RPBE met it. Trends between faces are barely tested. No measured case had a halogen, a precursor or a large ligand, or was on Mo or a silicide.", "A random 162 steps were searched again on PET-MAD alone, about three times as hard and from another seed. In rev-vdW-DF2 its top was over 0.1 eV lower (about 14% of a typical barrier) in 24, and that much higher in 11. Only 10 of the lower ones were converged saddles that lead to the products, and those were at most 0.5 eV lower.", "As a test of the program alone, VASP made r²SCAN+rVV10 single points on the same structures for 1099 steps of smaller fragments without spin. Its barriers differed from our DFT code's by a mean 0.004 eV (0.6% of their mean size), and by at most 0.03."], "outcome": "The top is a saddle that was converged on DFT's forces, with a negative curvature along its mode. DFT relaxations from its two sides gave the structures before and after it. Those could stop at 0.05 eV/Å, so either may be a shelf and no true minimum.", "top_above_the_reactants_eV": {"rev-vdW-DF2": 0.68, "r²SCAN+rVV10": 0.76, "optB88-vdW": 0.7, "RPBE": 0.76, "range": "0.08 eV, 11% of their mean size (0.08 eV without RPBE)"}, "top_above_the_free_molecule_eV": {"rev-vdW-DF2": -0.16, "r²SCAN+rVV10": -0.39, "optB88-vdW": -0.12, "RPBE": 0.46, "range": "0.85 eV, 301% of their mean size (0.27 eV without RPBE)", "signs": "differ, but only by RPBE's"}, "reaction_energy_eV": {"rev-vdW-DF2": -1.1, "r²SCAN+rVV10": -1.18, "optB88-vdW": -1.13, "RPBE": -1.11, "range": "0.08 eV, 7% of their mean size (0.08 eV without RPBE)", "signs": "agree"}, "rates": {"about": "By transition-state theory, at kT/h over the highest in free energy of the top and the two sides, with no tunnelling, diffusion or count of equivalent paths. Where two fragments meet, a constant is per site, and is to be multiplied by both coverages. The adsorbate's atoms vibrate harmonically on a rigid slab, with imaginary modes and those under 50 cm⁻¹ raised to that, which understates the entropy of what is loosely bound.", "°C": [200, 300, 400], "forward": {"rev-vdW-DF2_zero_point_change_to_the_top_eV": -0.05, "rev-vdW-DF2_prefactor_over_the_top_at_300_°C_per_s": "3.3e+12", "log10_rate_constant_per_s": {"rev-vdW-DF2": [5.7, 6.9, 7.8], "r²SCAN+rVV10": [4.9, 6.2, 7.2], "optB88-vdW": [5.5, 6.8, 7.7], "RPBE": [4.9, 6.3, 7.2], "range": [0.8, 0.7, 0.6], "range_without_RPBE": [0.8, 0.7, 0.6]}}, "backward": {"rev-vdW-DF2_zero_point_change_to_the_top_eV": -0.01, "rev-vdW-DF2_prefactor_over_the_top_at_300_°C_per_s": "4.1e+12", "log10_rate_constant_per_s": {"rev-vdW-DF2": [-6.2, -2.9, -0.6], "r²SCAN+rVV10": [-8.0, -4.3, -1.8], "optB88-vdW": [-6.7, -3.3, -0.9], "RPBE": [-7.1, -3.6, -1.2], "range": [1.8, 1.4, 1.2], "range_without_RPBE": [1.8, 1.4, 1.2]}}, "from_the_gas": {"about": "Of an ideal gas that is trapped at every collision, and then either leaves or takes this step, on 15 sites a nm².", "collisions_per_site_and_s_at_10_Pa": [8600.0, 7800.0, 7200.0], "log10_chance_per_collision": {"rev-vdW-DF2": [-2.8, -2.9, -2.9], "r²SCAN+rVV10": [-0.5, -0.9, -1.2], "optB88-vdW": [-3.2, -3.3, -3.3], "RPBE": [-9.4, -8.3, -7.6], "range": [8.9, 7.4, 6.4], "range_without_RPBE": [2.7, 2.4, 2.1]}}}, "in_rev-vdW-DF2": {"apart": {"PF3*": "P to 1 Ni", "F*": "F to 1 Si", "PF2*": "P to 2 Si"}, "along_the_path": {"before": {"eV_against_the_top_on_the_structures_mesh": -0.68, "parting_P2–F4_Å": 1.58, "bonded": "P to 1 Ni"}, "top": {"eV_against_the_top_on_the_structures_mesh": 0.0, "parting_P2–F4_Å": 1.96, "bonded": "P to 1 Ni and 1 Si; F to 1 Si"}, "after": {"eV_against_the_top_on_the_structures_mesh": -1.11, "parting_P2–F4_Å": 3.22, "bonded": "P to 1 Ni; F to 1 Si"}}, "at_the_top": {"bonds_to_the_slab_Å": {"P2–Ni(s)": [2.05], "P2–Si(s)": [2.79], "F4–Si(s)": [1.86]}, "own_bonds_Å": {"F1–P2": 1.58, "P2–F3": 1.58, "P2–F4": 1.96}, "bader_charge_e": -0.4, "bader_charges_e": {"F1": -0.78, "P2": 1.96, "F3": -0.78, "F4": -0.8}, "work_function_eV": {"clean": 4.92, "with_it": 4.71}, "d_band_centre_of_the_bonded_atoms_when_clean_eV": -2.02, "largest_move_of_a_slab_atom_Å": 0.19, "wavenumbers_cm-1": "176i 46 91 102 160 181 236 264 378 463 812 823", "structure_Å": "F1 0.00 0.00 3.05; P2 1.05 0.36 1.93; F3 2.14 0.99 2.87; F4 0.24 2.13 1.71; Ni(s) 1.20 -0.13 -0.06; Si(s) 0.60 2.21 -0.11"}}, "notes": ["No barrier was sought between the gas and its adsorbed state."], "run_times": ["a search for a fragment's poses with the learned potential PET-MAD (94 atoms): 838 s on 16 vCPUs (AMD EPYC).", "a search for a step's saddles with the learned potential PET-MAD (94 atoms): 1,646 s on 16 vCPUs (AMD EPYC).", "rev-vdW-DF2 search for a saddle and its ends in our DFT code, with the learned potential PET-MAD choosing the steps (94 atoms): 709 s on 16 vCPUs (AMD EPYC).", "rev-vdW-DF2 relaxation of a slab in our DFT code (90 atoms): 40 s on 16 vCPUs (AMD EPYC).", "rev-vdW-DF2 single point on a slab in our DFT code, with a search for lower electronic states, 3 runs (90 to 94 atoms): 27 to 366 s each on 16 vCPUs (AMD EPYC).", "r²SCAN+rVV10 single point on a slab in our DFT code, with a search for lower electronic states, 2 runs (90 to 94 atoms): 126 to 346 s each on 16 vCPUs (AMD EPYC).", "optB88-vdW single point on a slab in our DFT code, with a search for lower electronic states, 2 runs (90 to 94 atoms): 44 to 69 s each on 16 vCPUs (AMD EPYC).", "RPBE single point on a slab in our DFT code, with a search for lower electronic states, 2 runs (90 to 94 atoms): 29 to 56 s each on 16 vCPUs (AMD EPYC).", "searches for saddles and their ends with a learned potential, and not DFT (94 atoms): 18 s on one shared H100.", "rev-vdW-DF2 force constants of an adsorbate by finite differences in our DFT code (94 atoms): 419 s on 16 vCPUs (AMD EPYC)."]}